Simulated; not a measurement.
{"formula": "RhH2F6", "space_group": "C2/c", "property": "orbital make-up of the electronic states", "method": {"name": "r²SCAN+rVV10, with Löwdin's projections of the states", "program": "our DFT code", "known_error": "In our tests on 61 crystals, our DFT code and VASP agreed within 0.05 eV on a centre and 1 point on a share nine times in ten, but another choice of orbitals often changes a share by 10 to 60% of itself, and typically moves a centre by 0.1 eV, or by 0.3 for an early metal's d and 0.7 for a metal's p."}, "notes": ["Our DFT code projects the states on free atoms' orbitals, made orthogonal by Löwdin's method, and our own script averages over energy, so counts and shares are approximate.", "A shell's centre is the mean energy of the middle 80% of its filled states, over all its element's atoms, and its marks are the means around their 10% and 90% points. Its count includes its share of the bonds, so a formally empty shell has one too.", "What a shell has below the lowest energy that is counted, as in the 2s bands of N, O and F, is left out, so its count can be short.", "Energies are from the valence-band top, and states are counted down to −12 eV. A shell may have gaps between its marks, so its centre is a mean and needn't be a level. Weight in a distant band can pull a mark far out, and the centre too.", "The shares of the highest filled and the lowest empty state are means over any states that are degenerate with them. Those within 0.3 eV can differ, since a flatter band nearby can outweigh that state.", "The rest of the states lies in shells that aren't named, such as most elements' outer s, or in no orbital, as between the atoms. Most metals' empty p shells aren't projected on, so their neighbours' counts and shares take in part of that weight.", "The remaining notes are on the crystal's structure and ground state.", "Without a U, the gap in r²SCAN+rVV10 of a compound with moments on an open d shell can be several times too narrow.", "r²SCAN+rVV10 can choose the wrong magnetic order, or give one to a crystal that really has none."], "caution": "The crystal's structure or ground state is in some doubt; see the notes after the results.", "values": {"filled_shells": {"Rh 4d": {"electrons_per_atom": 6.7, "centre_eV": -3.19, "lower_mark_eV": -6.5, "upper_mark_eV": -0.2}, "H 1s": {"electrons_per_atom": 0.2, "centre_eV": -6.31, "lower_mark_eV": -7.0, "upper_mark_eV": -4.9}, "F 2p": {"electrons_per_atom": 5.5, "centre_eV": -3.58, "lower_mark_eV": -6.3, "upper_mark_eV": -1.5}}, "shares_within_0.3_eV_of_the_valence_band_top_percent": {"Rh 4d": 59, "F 2p": 40, "the rest": 1}, "shares_within_0.3_eV_of_the_conduction_band_bottom_percent": {"Rh 4d": 61, "F 2p": 38, "the rest": 1}, "shares_of_the_highest_filled_state_percent": {"Rh 4d": 59, "F 2p": 40, "the rest": 1}, "shares_of_the_lowest_empty_state_percent": {"Rh 4d": 59, "F 2p": 40, "the rest": 1}, "other_spins_edge_below_the_valence_band_top_eV": 0.28, "other_spins_edge_above_the_conduction_band_bottom_eV": 1.45, "top_and_bottom_have_opposite_spins": false}, "structure": {"cell": {"a": 9.557, "b": 8.408, "c": 5.04, "beta": 97.51}, "sites": [["Rh", "4e", 0, 0.0965, 0.25], ["H", "8f", 0.1336, 0.4762, 0.803], ["F", "8f", 0.1081, 0.081, 0.6112], ["F", "8f", 0.1178, 0.2421, 0.1254], ["F", "8f", 0.1365, 0.4354, 0.6296]], "relaxed_in": "r²SCAN+rVV10", "starting_structure": "a calculated one from the Alexandria database"}, "ground_state": {"method": "r²SCAN+rVV10", "program": "our DFT code", "energy_above_hull_meV_per_atom": 51, "magnetic_order": "ferromagnetic", "kind_of_order_is_decided_in_this_method": false}, "notes_on_the_results": {"notes": ["The remaining notes are on the crystal's structure and ground state.", "The magnetic order is undecided, since the lowest states are too close to rank with confidence.", "The ground state leaves out spin–orbit coupling, which is strong on Rh, and can change or remove the moments, and with them the order and any gap."]}, "run_times": {"this_property": ["Our DFT code, r²SCAN+rVV10 single point with density of states (18 atoms, 150 k-points, 891-point k-mesh for the density of states, spin-polarised): 78 s on 16 vCPUs (Intel Xeon)."]}}